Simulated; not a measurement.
{"formula": "SrPrCuSe3", "space_group": "Pnma", "property": "band gap", "method": {"name": "HSE06, without phonons or spin–orbit coupling", "program": "our DFT code", "known_error": "In our tests on 80 compounds of Cu or Ag, HSE06 missed the measured gap by 0.35 eV on average, and was usually too narrow."}, "notes": ["Real 4f levels can lie within the gap, and absorb light below it.", "The remaining notes are on the crystal's structure and ground state.", "Pr is calculated as trivalent, with its 4f electrons held in the core, so their moment and levels are left out. Its PAW file is pslibrary's, regenerated with an added f projector that was set by agreement with VASP."], "structure": {"cell": {"a": 11.037, "b": 4.149, "c": 13.436}, "sites": [["Sr", "4c", 0.2138, 0.25, 0.0017], ["Pr", "4c", 0.4825, 0.25, 0.7655], ["Cu", "4c", 0.2657, 0.25, 0.2787], ["Se", "4c", 0.1033, 0.25, 0.4025], ["Se", "4c", 0.2395, 0.25, 0.672], ["Se", "4c", 0.4482, 0.25, 0.3841]], "relaxed_in": "r²SCAN+rVV10", "starting_structure": "a calculated one from the Materials Project"}, "values": {"band_gap_eV": 1.79, "gap_type": "direct", "valence_top_at": "Γ", "conduction_bottom_at": "Γ", "least_direct_gap_eV": 1.79}, "ground_state": {"method": "r²SCAN+rVV10", "program": "our DFT code", "energy_above_hull_meV_per_atom": 0, "band_gap_eV": 1.22, "magnetic_order_without_4f_moments": "none"}, "run_times": {"this_property": ["Our DFT code, HSE06 single point with band energies (24 atoms, 24 k-points, bands at 4 k-points): 6.9 min on 32 vCPUs (AMD EPYC)."]}}